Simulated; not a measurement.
{"formula": "Ca2Ni3Ga", "space_group": "P6_3/mmc", "property": "orbital make-up of the electronic states", "method": {"name": "r²SCAN, with Löwdin's projections of the states", "program": "our DFT code", "known_error": "In our tests on 61 crystals, our DFT code and VASP agreed within 0.05 eV on a centre and 1 point on a share nine times in ten, but another choice of orbitals often changes a share by 10 to 60% of itself, and typically moves a centre by 0.1 eV, or by 0.3 for an early metal's d and 0.7 for a metal's p."}, "notes": ["Our DFT code projects the states on free atoms' orbitals, made orthogonal by Löwdin's method, and our own script averages over energy, so counts and shares are approximate.", "A shell's centre is the mean energy of the middle 80% of its filled states, over all its element's atoms, and its marks are the means around their 10% and 90% points. Its count includes its share of the bonds, so a formally empty shell has one too.", "Energies are from the Fermi level, and states are counted down to −12 eV, or −17 for Ga 4s and Ga 4p. A shell may have gaps between its marks, so its centre is a mean and needn't be a level. Weight in a distant band can pull a mark far out, and the centre too.", "Densities of states are of both spins, and are converged to about 5%, except beside narrow peaks and in dips. Those at the Fermi level are averaged over about 0.1 eV, so beside a steep edge they take in its tail.", "The rest of the states lies in shells that aren't named, such as most elements' outer s, or in no orbital, as between the atoms. Most metals' empty p shells aren't projected on, so their neighbours' counts and shares take in part of that weight.", "The empty d shell of Ca is projected on for the shares, and not for the counts.", "The d shell of Ca is wide enough to take in part of the neighbours' states, so its weight at the Fermi level can be too high."], "values": {"filled_shells": {"Ni 3d": {"electrons_per_atom": 9.0, "centre_eV": -1.62, "lower_mark_eV": -2.6, "upper_mark_eV": -0.7}, "Ga 4s": {"electrons_per_atom": 1.5, "centre_eV": -6.79, "lower_mark_eV": -8.2, "upper_mark_eV": -2.3}, "Ga 4p": {"electrons_per_atom": 2.8, "centre_eV": -2.85, "lower_mark_eV": -4.8, "upper_mark_eV": -0.5}}, "states_at_the_fermi_level_per_eV_per_atom": 0.6, "mean_states_per_eV_per_atom_in_ranges_from_the_fermi_level": {"−1.5 to 0 eV": 1.48, "−0.3 to 0 eV": 0.57, "0 to 0.3 eV": 0.63, "0 to 1.5 eV": 0.52}, "shares_at_the_fermi_level_percent": {"Ni 3d": 42, "Ca 3d": 20, "Ga 4p": 17, "Ga 4s": 2, "the rest": 20}, "states_at_the_fermi_level_per_eV_per_atom_of_its_element": {"Ca 3d": 0.36, "Ni 3d": 0.51, "Ga 4s": 0.056, "Ga 4p": 0.61}}, "structure": {"cell": {"a": 5.239, "c": 8.11}, "sites": [["Ca", "4f", "1/3", "2/3", 0.0642], ["Ni", "6h", 0.8326, 0.6652, 0.25], ["Ga", "2a", 0, 0, 0]], "relaxed_in": "r²SCAN", "starting_structure": "a calculated one from the Alexandria database"}, "ground_state": {"method": "r²SCAN", "program": "our DFT code", "energy_above_hull_meV_per_atom": 46, "magnetic_order": "none"}, "notes_on_the_results": {"notes": ["Within 1.5 eV of the Fermi level the density of states, per eV and atom and averaged over about 0.1 eV, is highest (2.83) at −0.90 eV. It stays above half of that from −2.53 to −0.78 eV, which reaches beyond those 1.5 eV. Within 1.5 eV of the Fermi level it is lowest (0.40) at +0.90 eV."]}, "run_times": {"this_property": ["Our DFT code, r²SCAN single point with density of states, 2 runs (12 atoms, 320 k-points, 1,800-point k-mesh for the density of states): 23 to 29 s each on 16 vCPUs (Intel Xeon).", "Of these, the runs added for the analysis of the shells (methods run: r²SCAN) used 7.7 vCPU-minutes.", "Of these, the runs added for the analysis of the Fermi level (methods run: r²SCAN) used 6.1 vCPU-minutes.", "A calculation may also rest on runs that weren't added for it."]}}